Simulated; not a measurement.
{"formula": "CaIrO3", "space_group": "Cmcm", "property": "the elastic constants, and the bulk, shear and Young's moduli", "method": {"name": "small strains, starting from the crystal as relaxed in SCAN", "program": "VASP 6.6.1", "run_in": "SCAN", "as_run": ["VASP strained the relaxed crystal, in SCAN."], "in_general": "The cell is strained slightly along each independent direction, its atoms are relaxed, and the elastic constants are read from the stresses, in the ground state's own method and magnetic order. The moduli are Hill's means for a dense polycrystal at 0 K. They say how a perfect crystal gives at first, and nothing of when it yields or breaks. Our DFT code, VASP or ABINIT gives the forces and stresses, and our own scripts fit the constants to them. Outside our DFT code they also relax the atoms, and they correct VASP's stress for its cutoff."}, "notes": ["VASP strained the relaxed crystal, in SCAN."], "values": {"bulk_modulus_in_GPa": null, "shear_modulus_in_GPa": null, "Young's_modulus_in_GPa": null}, "structure": {"cell": {"a": 3.167, "b": 9.787, "c": 7.241}, "sites": [["Ca", "4c", 0, 0.2477, 0.25], ["Ir", "4a", 0, 0, 0], ["O", "4c", 0, 0.9211, 0.25], ["O", "8f", 0, 0.374, 0.5488]], "relaxed_in": "SCAN", "starting_structure": "a measured one from the Crystallography Open Database"}, "notes_on_the_results": {"notes": ["Stiffness: no result. A strained cell's calculation didn't finish."]}, "run_times": {"this_calculation": ["The learned potential PET-OMat, finite-difference Hessian to precondition DFT's relaxation, 7 runs (20 atoms): 10 to 12 s each on 4 vCPUs (Intel Xeon), summing to 79 s.", "VASP, SCAN relaxation in a fixed cell for the elastic constants, 6 runs (20 atoms, 720 k-points, spin-polarised): from 61 min (4 steps) to 5.7 h (5 steps) on 32 vCPUs, summing to 17 h.", "VASP, SCAN relaxation in a fixed cell for the elastic constants, unfinished (20 atoms, 720 k-points, spin-polarised): 10 h on 32 vCPUs (AMD EPYC).", "Together these used 871 vCPU-hours."]}}